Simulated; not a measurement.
{"material": "amorphous SiO₂/largely crystalline HfO₂ with an oxide layer of 75% Ta and 25% Y", "family": "dipole layers between amorphous silica and largely crystalline hafnia", "design": {"dopant": "Ta", "codopant": "Y", "share": 25}, "added_cations_1e14_per_cm2": {"Ta": 5.44, "Y": 1.81}, "method": "Learned potentials made this structure. NEP89 quenched the two films, and PET-MAD relaxed them, and then, with every mass set to 25 u, melted the middle of the stack at 5000 K, held it at 3200 K for 4.5 ps, cooled it to 1400 K in 9 ps and then to 100 K, and relaxed it. r²SCAN at 500 eV (PAW, Γ point, dipole correction) then relaxed it for up to 12 steps, towards 0.12 eV/Å. Atoms tagged 0 stayed where the potentials put them, and those tagged 2 moved as one body. The undoped stacks' and crystalline oxides' values were calculated beforehand in the DFT code, with the same PAW files. A threshold shift is the vacuum step of a blank, which is the same stack with a layer of HfO₂, less this stack's.", "check_against_measurements": "This method missed its check: for six elements, differences between mean shifts were 0.32 V off, where 0.25 was allowed and predicting no change gives 0.44. That supports a large change's direction, and not its size. The other quantities are unchecked. Measured with Y alone, in other stacks: −0.14 V for 0.1 nm of its oxide, and −0.22 V for 0.7 nm (Zheng et al., IEEE Transactions on Electron Devices, 2022).", "limits": "There is no silicon channel, gate metal or fixed charge, and the layer was put at the interface by hand. The potentials have no explicit long-range electrostatics. PET-MAD's energies favour large dipoles more than r²SCAN's do, so it probably exaggerates differences between layers. The slab's free faces can set its gap. The melt's height is fixed by an assumed volume for each oxide, which the added thickness mostly repeats.", "note": "This is one small glass. Its step scatters from glass to glass by 0.6 to 1.2 V, depending on the layer, so only the mean of many is a prediction. A state's shares are as the DFT code divides it among the atoms, and another division would give other shares.", "zero_of_the_shifts": "The blank only adds HfO₂ to HfO₂, which should shift nothing, yet its vacuum step lies 0.26 ± 0.05 V from that of the stack with no layer, for an unknown cause. So the zero of these shifts is unsure by about that much, and those from the blank were mostly more negative than the measured ones. This layer's mean shift is negative from the blank and positive from the stack with no layer, so the calculation doesn't show which way it moves a threshold.", "threshold_shift_of_all_cells_V": {"mean": -0.207, "standard_error": 0.069, "cells": 126, "mean_from_the_stack_with_no_layer": 0.056}, "r2SCAN": {"vacuum_step_hafnia_less_silica_eV": -0.992, "slab_gap_eV": 4.0, "highest_filled_state_shares": {"Si": 0.0, "O": 0.95, "Hf": 0.05, "Ta": 0.0, "Y": 0.0}, "lowest_empty_state_shares": {"Si": 0.02, "O": 0.35, "Hf": 0.05, "Ta": 0.58, "Y": 0.01}, "threshold_shift_V": -0.94, "largest_force_left_eV_per_angstrom": 0.072, "dopants": {"Ta": {"effective_coordination_number": 4.84, "oxygen_bond_angstrom": 1.917, "share_of_its_oxygens_on_Si": 0.39, "share_of_its_oxygens_on_Hf": 0.3}, "Y": {"effective_coordination_number": 4.47, "oxygen_bond_angstrom": 2.249, "share_of_its_oxygens_on_Si": 0.36, "share_of_its_oxygens_on_Hf": 0.55}}, "Si_O_Si_bridges": 42, "oxygens_on_one_Si": 12, "O_O_bonds": 0}, "structure_from_the_learned_potentials": {"cell_angstrom": [10.5, 10.5, 29.0], "elements": "Si O O O O Si Si O O O Si O Si O O Si Si O Si Si O O O O O O O Si O O Si O O O O O O O Si O Si Si O O Si O Si O O O O Si O O O O Si O O O Si O O Si O O Si O O Si Si Si O Hf Hf O O O O O O O O Hf O Hf O O O O O Hf O Hf O Hf O O O O O Hf Hf O O Hf Hf O O O O O Hf Hf O O O O Hf Hf O O O O Hf Hf O O O O Hf Hf O O Hf Hf O Hf Hf O O O Hf O O Ta O O O O Ta O Ta Y O O O O O Ta O O Y O O O O Ta Ta O", "tags": "00000101101101110010101010110010110000110110010101101101111000011010010022122212111111222121212112212111221211122211112212211211122222211221221111111111111111111111111111", "positions_angstrom": [[2.89, 8.423, 5.577], [7.888, 6.806, 5.925], [8.286, 2.009, 6.904], [9.665, 8.575, 5.429], [4.387, 8.602, 5.002], [9.653, 9.864, 13.515], [6.776, 9.222, 8.459], [4.281, 3.329, 9.661], [9.209, 3.516, 13.274], [8.072, 8.752, 7.595], [9.757, 9.388, 10.684], [0.046, 5.792, 10.196], [1.938, 3.24, 6.644], [7.11, 0.19, 8.949], [5.853, 4.958, 12.073], [9.153, 6.352, 9.625], [1.843, 8.073, 8.118], [3.144, 2.26, 6.165], [7.054, 6.038, 11.964], [1.388, 6.0, 6.119], [6.458, 2.046, 10.371], [4.971, 0.527, 5.412], [3.127, 0.413, 13.108], [1.742, 9.541, 5.22], [6.425, 3.724, 14.439], [8.966, 5.626, 8.114], [7.938, 5.884, 10.59], [10.034, 2.277, 12.675], [0.643, 9.047, 7.577], [0.4, 2.81, 6.34], [0.473, 1.424, 9.917], [2.182, 4.626, 5.881], [4.108, 8.46, 11.229], [9.356, 0.923, 13.245], [7.006, 9.18, 5.167], [5.868, 2.868, 5.856], [1.496, 6.551, 7.65], [10.315, 5.756, 5.821], [3.154, 0.119, 16.599], [6.258, 8.241, 9.6], [8.16, 8.385, 6.0], [7.069, 0.54, 10.512], [8.552, 10.452, 10.906], [10.125, 0.452, 5.949], [8.85, 5.644, 6.49], [1.933, 2.107, 10.204], [0.329, 9.528, 6.039], [9.352, 8.033, 9.881], [4.987, 1.571, 7.916], [10.05, 2.195, 11.036], [1.656, 6.748, 12.171], [9.874, 1.693, 6.921], [0.574, 10.3, 10.237], [6.071, 10.149, 11.406], [2.157, 7.042, 5.142], [7.885, 5.908, 13.357], [5.665, 8.587, 11.099], [2.427, 4.941, 10.365], [10.324, 9.09, 12.206], [5.635, 9.435, 7.332], [4.702, 1.822, 6.323], [6.578, 3.609, 8.218], [3.113, 8.473, 7.194], [1.532, 6.272, 10.636], [8.342, 9.076, 13.931], [1.97, 3.516, 8.229], [2.679, 3.492, 9.677], [10.328, 1.296, 8.406], [8.047, 4.34, 6.026], [5.593, 2.61, 9.063], [7.188, 3.207, 6.748], [5.518, 9.542, 5.718], [3.518, 2.031, 22.171], [0.017, 0.561, 23.564], [10.387, 4.558, 19.808], [7.014, 2.031, 22.175], [5.263, 4.518, 23.94], [5.269, 6.96, 23.991], [3.625, 3.25, 12.536], [5.27, 9.768, 23.937], [9.01, 8.142, 16.47], [3.568, 8.43, 18.564], [9.728, 0.551, 17.073], [3.518, 9.998, 19.852], [1.812, 9.868, 17.135], [5.36, 2.071, 18.664], [0.015, 4.559, 21.983], [0.012, 7.282, 22.178], [0.023, 9.81, 21.979], [8.576, 2.812, 16.123], [1.77, 9.765, 23.934], [5.427, 7.452, 18.647], [3.515, 4.56, 21.985], [3.546, 4.527, 19.823], [0.016, 2.034, 22.177], [7.005, 4.775, 19.807], [8.7, 5.867, 20.188], [3.516, 7.28, 22.181], [8.764, 4.519, 23.939], [7.096, 6.218, 18.324], [7.02, 7.278, 22.172], [1.745, 7.462, 18.299], [8.761, 7.352, 18.755], [2.552, 5.642, 18.486], [1.77, 1.707, 23.987], [3.518, 0.561, 23.562], [1.454, 6.565, 14.515], [8.762, 6.963, 23.998], [5.295, 3.349, 20.326], [3.954, 3.188, 14.969], [8.998, 0.692, 19.703], [3.522, 9.805, 21.98], [7.016, 5.812, 23.567], [8.764, 3.149, 22.466], [1.719, 8.531, 20.313], [0.066, 6.255, 18.677], [10.088, 7.022, 14.182], [2.88, 8.052, 14.127], [7.015, 0.563, 23.566], [8.765, 8.398, 22.463], [5.356, 8.664, 20.349], [1.763, 4.515, 23.939], [8.77, 9.772, 23.931], [3.773, 3.315, 18.207], [8.696, 2.166, 18.168], [1.765, 8.396, 22.463], [8.741, 3.339, 20.177], [1.832, 0.617, 19.86], [4.202, 5.946, 14.276], [5.264, 1.712, 23.993], [5.265, 3.151, 22.465], [5.269, 8.397, 22.464], [1.76, 6.957, 23.993], [7.016, 9.808, 21.982], [0.011, 5.811, 23.569], [7.105, 10.095, 19.819], [1.725, 3.752, 20.36], [1.767, 3.149, 22.463], [3.513, 5.81, 23.57], [8.348, 5.61, 15.83], [8.764, 1.711, 23.992], [7.017, 4.556, 21.984], [0.18, 10.098, 19.977], [8.741, 8.653, 20.35], [1.533, 4.786, 15.28], [8.205, 4.034, 14.838], [6.361, 7.746, 14.86], [4.567, 6.961, 16.809], [3.953, 0.625, 17.929], [2.487, 1.389, 15.764], [10.492, 9.501, 16.537], [0.005, 3.332, 18.156], [8.321, 7.312, 14.804], [1.973, 3.576, 16.951], [10.454, 8.771, 18.422], [5.258, 0.673, 20.113], [1.887, 7.733, 9.753], [4.164, 9.618, 15.796], [7.046, 8.696, 18.401], [4.794, 4.326, 13.612], [6.986, 0.924, 18.207], [6.466, 7.548, 12.028], [2.37, 8.976, 12.206], [5.131, 5.869, 19.872], [6.962, 3.41, 18.307], [0.308, 9.77, 14.649], [1.027, 2.381, 13.296], [2.794, 2.039, 13.828], [4.542, 7.791, 15.199], [1.295, 7.5, 16.336]]}, "structure_after_r2SCAN": {"cell_angstrom": [10.5, 10.5, 29.0], "elements": "Si O O O O Si Si O O O Si O Si O O Si Si O Si Si O O O O O O O Si O O Si O O O O O O O Si O Si Si O O Si O Si O O O O Si O O O O Si O O O Si O O Si O O Si O O Si Si Si O Hf Hf O O O O O O O O Hf O Hf O O O O O Hf O Hf O Hf O O O O O Hf Hf O O Hf Hf O O O O O Hf Hf O O O O Hf Hf O O O O Hf Hf O O O O Hf Hf O O Hf Hf O Hf Hf O O O Hf O O Ta O O O O Ta O Ta Y O O O O O Ta O O Y O O O O Ta Ta O", "tags": "00000101101101110010101010110010110000110110010101101101111000011010010022122212111111222121212112212111221211122211112212211211122222211221221111111111111111111111111111", "positions_angstrom": [[2.89, 8.423, 5.577], [7.888, 6.806, 5.925], [8.286, 2.009, 6.904], [9.665, 8.575, 5.429], [4.387, 8.602, 5.002], [9.685, 9.755, 13.458], [6.776, 9.222, 8.459], [4.294, 3.324, 9.644], [9.276, 3.425, 13.228], [8.072, 8.752, 7.595], [9.778, 9.36, 10.618], [0.058, 5.765, 10.173], [1.938, 3.24, 6.644], [7.087, 0.196, 8.934], [5.839, 4.896, 11.969], [9.165, 6.336, 9.61], [1.843, 8.073, 8.118], [3.144, 2.26, 6.165], [7.043, 5.967, 11.904], [1.388, 6.0, 6.119], [6.463, 2.026, 10.375], [4.971, 0.527, 5.412], [3.239, 0.297, 13.026], [1.742, 9.541, 5.22], [6.434, 3.578, 14.33], [8.966, 5.626, 8.114], [7.947, 5.851, 10.549], [10.066, 2.162, 12.643], [0.643, 9.047, 7.577], [0.4, 2.81, 6.34], [0.499, 1.388, 9.894], [2.182, 4.626, 5.881], [4.133, 8.426, 11.213], [9.363, 0.813, 13.195], [7.006, 9.18, 5.167], [5.868, 2.868, 5.856], [1.496, 6.551, 7.65], [10.315, 5.756, 5.821], [3.227, -0.08, 16.483], [6.279, 8.232, 9.594], [8.16, 8.385, 6.0], [7.082, 0.52, 10.502], [8.578, 10.424, 10.835], [10.125, 0.452, 5.949], [8.85, 5.644, 6.49], [1.962, 2.063, 10.17], [0.329, 9.528, 6.039], [9.371, 8.007, 9.822], [4.987, 1.571, 7.916], [10.071, 2.143, 11.008], [1.682, 6.684, 12.132], [9.874, 1.693, 6.921], [0.605, 10.265, 10.191], [6.119, 10.109, 11.416], [2.157, 7.042, 5.142], [7.894, 5.771, 13.273], [5.692, 8.553, 11.097], [2.44, 4.908, 10.354], [10.333, 9.018, 12.124], [5.635, 9.435, 7.332], [4.702, 1.822, 6.323], [6.578, 3.609, 8.218], [3.113, 8.473, 7.194], [1.543, 6.238, 10.597], [8.388, 8.952, 13.89], [1.97, 3.516, 8.229], [2.695, 3.462, 9.667], [10.328, 1.296, 8.406], [8.047, 4.34, 6.026], [5.607, 2.6, 9.065], [7.188, 3.207, 6.748], [5.518, 9.542, 5.718], [3.58, 1.753, 22.02], [0.08, 0.283, 23.414], [10.448, 4.293, 19.662], [7.076, 1.753, 22.025], [5.325, 4.24, 23.79], [5.331, 6.682, 23.841], [3.695, 3.084, 12.444], [5.332, 9.49, 23.787], [9.072, 7.932, 16.363], [3.625, 8.176, 18.434], [9.787, 0.32, 16.958], [3.586, 9.742, 19.719], [1.883, 9.659, 16.982], [5.427, 1.806, 18.535], [0.077, 4.281, 21.833], [0.074, 7.004, 22.028], [0.085, 9.532, 21.829], [8.588, 2.604, 16.001], [1.833, 9.487, 23.784], [5.486, 7.197, 18.501], [3.577, 4.282, 21.835], [3.611, 4.253, 19.67], [0.078, 1.756, 22.027], [7.053, 4.518, 19.661], [8.758, 5.593, 20.03], [3.578, 7.002, 22.031], [8.826, 4.24, 23.789], [7.151, 5.961, 18.188], [7.082, 7.0, 22.022], [1.809, 7.209, 18.172], [8.828, 7.083, 18.608], [2.61, 5.362, 18.299], [1.832, 1.429, 23.837], [3.581, 0.283, 23.412], [1.498, 6.409, 14.375], [8.824, 6.685, 23.848], [5.352, 3.084, 20.184], [3.917, 3.144, 14.899], [9.063, 0.427, 19.568], [3.584, 9.527, 21.83], [7.078, 5.534, 23.417], [8.826, 2.87, 22.316], [1.776, 8.252, 20.163], [0.142, 6.009, 18.56], [10.132, 6.876, 14.04], [2.906, 7.952, 14.068], [7.077, 0.285, 23.416], [8.828, 8.12, 22.313], [5.423, 8.391, 20.197], [1.826, 4.237, 23.789], [8.832, 9.493, 23.781], [3.854, 3.06, 18.061], [8.755, 1.921, 18.054], [1.828, 8.118, 22.313], [8.805, 3.068, 20.027], [1.898, 0.344, 19.734], [4.163, 5.827, 14.129], [5.326, 1.434, 23.843], [5.327, 2.873, 22.315], [5.331, 8.118, 22.314], [1.822, 6.679, 23.843], [7.079, 9.53, 21.832], [0.073, 5.533, 23.419], [7.172, 9.828, 19.672], [1.788, 3.487, 20.202], [1.829, 2.871, 22.313], [3.575, 5.532, 23.42], [8.439, 5.444, 15.741], [8.826, 1.433, 23.842], [7.079, 4.278, 21.834], [0.242, 9.836, 19.841], [8.807, 8.382, 20.196], [1.538, 4.614, 15.094], [8.219, 3.871, 14.77], [6.417, 7.553, 14.782], [4.59, 6.744, 16.658], [4.012, 0.378, 17.828], [2.614, 1.203, 15.651], [10.564, 9.275, 16.419], [0.054, 3.11, 17.995], [8.378, 7.148, 14.693], [2.061, 3.481, 16.815], [10.534, 8.52, 18.284], [5.331, 0.408, 19.985], [1.895, 7.713, 9.745], [4.272, 9.455, 15.689], [7.098, 8.442, 18.247], [4.815, 4.209, 13.513], [7.056, 0.667, 18.077], [6.484, 7.489, 12.005], [2.383, 8.908, 12.196], [5.174, 5.605, 19.704], [7.018, 3.159, 18.167], [0.391, 9.635, 14.531], [1.072, 2.191, 13.226], [2.847, 1.9, 13.752], [4.592, 7.634, 15.085], [1.323, 7.297, 16.215]]}, "run_times": ["melt and quench of 2 cells with the learned potential PET-MAD, 64 runs (170 atoms): 2,291 to 6,774 s each on 4 vCPUs (AMD EPYC, Intel Xeon).", "r²SCAN relaxation, 128 runs (170 atoms): 118 to 1,296 s each on 16 vCPUs (AMD EPYC, Intel Xeon).", "HSE06 single point, 4 runs (170 atoms): 442 to 1,157 s each on 16 vCPUs (AMD EPYC)."]}